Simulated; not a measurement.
{"formula": "Ba2ZnSn7", "space_group": "P-4m2", "property": "optical response and colour of a metal", "method": {"name": "r²SCAN", "program": "dft", "known_error": "In our tests on 21 metals, its reflectance near 633 nm missed the measured one by 4 percentage points in the median, but by 19 to 28 in copper, TiN and AuAl₂, and in an earlier test by 38 in VN."}, "notes": ["The spectrum is that of independent particles, without local fields or spin–orbit coupling. The free electrons' damping isn't calculated, but taken as 0.1 eV. The transitions between bands are smeared by 0.1 eV, and their lifetimes, which would smooth peaks and dips, are left out.", "A reflectance is a flat surface's at normal incidence, and the colour is that of its mirror reflection in daylight. They and ε are means over polarisations. The film is free-standing and has that mean ε, and the sunlight is AM1.5G. The sphere is far smaller than the wavelength, and a value for a range is a mean over photon energy.", "The lowest plasmon is taken as the first energy at which ε₁ rises through zero with an ε₂ under 2, or under 5 if that zero is sharp. The strongest peak of energy loss can lie far higher. Over 8 eV ε₁ often grazes zero, so the plasmon can be many eV wide, and another zero could have counted. Its energy hasn't been tested against measurement.", "The remaining notes are on the crystal's structure and ground state.", "r²SCAN puts grey tin, the reference for Sn, about 0.1 eV per atom too far below white tin, the metal (against the real difference in Mehl et al., arXiv:2010.07168). So a metal's formation energy can be about 0.1 eV too high for each Sn atom, as our fit to measured intermetallics also finds, with a wide scatter. That changes its energy above the hull only where elemental Sn is a competing phase."], "caution": "The crystal's structure or ground state is in some doubt; see the notes after the results.", "values": {"unscreened_plasma_energy_of_free_electrons_eV": 4.66, "least_unscreened_plasma_energy_over_polarisations_eV": 1.2, "polarisation_of_plasmon_and_onset": "across c", "lowest_plasmon_eV": 11.07, "interband_onset_eV": null, "reflectance_percent": {"450 nm": 64, "550 nm": 61, "633 nm": 63, "650 nm": 63}, "permittivity_at_633_nm": {"ε1": -3.2, "ε2": 21}, "interband_ε2": {"0.5 eV": 35, "0.75 eV": 35, "1 eV": 37, "1.25 eV": 34, "1.5 eV": 25, "2 eV": 21, "3 eV": 15, "5 eV": 5.3}, "plasmonic_quality_−ε1/ε2_at_633_nm": 0.15, "colour_CIELAB": {"L*": 83, "a*": 2, "b*": -1, "C*": 3}, "sunlight_absorbed_by_an_opaque_piece_percent": 36, "daylight_through_a_10_nm_film_percent": 22, "width_of_hyperbolic_range_eV": 0.21, "absorption_of_a_small_sphere_in_water_um2_per_um3": {"400 to 700 nm": 12, "700 to 1350 nm": 3.2}, "mean_interband_ε2_from_800_to_2500_nm": 33}, "structure": {"cell": {"a": 5.468, "c": 10.48}, "sites": [["Ba", "2g", 0, 0.5, 0.2434], ["Zn", "1a", 0, 0, 0], ["Sn", "1b", 0.5, 0.5, 0], ["Sn", "1c", 0.5, 0.5, 0.5], ["Sn", "1d", 0, 0, 0.5], ["Sn", "2g", 0, 0.5, 0.6136], ["Sn", "2g", 0, 0.5, 0.8904]], "relaxed_in": "r²SCAN", "starting_structure": "a calculated one from the Alexandria database"}, "ground_state": {"method": "r²SCAN", "program": "dft", "energy_above_hull_meV_per_atom": 112, "magnetic_order": "none"}, "notes_on_the_results": {"notes": ["The free electrons' plasma energy is 4.66 eV (5.6 across c and 1.2 along c). The plasmon is given for light polarised across c, where the crystal conducts best. With the transitions between bands, the lowest plasmon lies at 11.07 eV, where that polarisation's ε₁ rises through zero and ε₂, with the free electrons' part, is 0.41.", "For light polarised across c, the ε₂ of the transitions between bands is already over 1 at 0.3 eV, the lowest energy that is looked at, so no onset is given. A clear window, in which it stays under 1 just above the plasmon, is looked for only where the plasmon lies under 5 eV.", "At 633 nm, by axis, ε is −13 + 20i across c and 17 + 23i along c. Depending on the polarisation, it reflects 69% across c and 51% along c, a contrast of 18 points.", "The absorption of a small sphere of it in water has no strong, clear peak between 0.5 and 5 eV, but rises to 89 μm² per μm³ by 5 eV. The sphere's plasmon needs ε₁ near −3.5 and a small ε₂.", "From 0.38 eV to 0.59 eV the crystal is hyperbolic: ε₁ is negative for one polarisation and positive for another, and in both larger in size than ε₂. The loss matters least at 0.45 eV, where ε is −127 + 83i across c and 20 + 13i along c. Its lower end is set by the positive ε₁, and just beyond it ε is 16 + 17i along c. Its upper end is set by the negative ε₁, and just beyond it ε is −59 + 60i across c.", "The remaining notes are on the crystal's structure and ground state.", "The crystal's relaxation moved far from the starting structure."]}, "run_times": {"this_property": ["r²SCAN single point with independent-particle optics (10 atoms, 192 k-points, 48-point k-mesh for the optics, 162 bands, k·p interpolation between the k-points): 2.1 min on 4 vCPUs (Intel Xeon)."]}}